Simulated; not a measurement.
{"formula": "RbCuZrSe2S", "space_group": "Cmcm", "property": "refractive index and optical absorption", "method": {"name": "r²SCAN by independent particles, moved to HSE06's gap, without excitons, local fields, phonons or spin–orbit coupling", "program": "dft", "known_error": "In our tests on 54 crystals with direct gaps over 1.2 eV, it missed the refractive index measured below the gap by 3% on average, while Abbe numbers were about a quarter too high, and absorption near the edge was often only half the measured."}, "notes": ["The onsets share the error of HSE06's gap. In our tests on nine compounds of Cu with an early transition metal, HSE06 was usually too wide, by 0.3 eV on average, and in two such oxides of Ag it was within 0.25.", "The remaining notes are on the crystal's structure and ground state.", "r²SCAN puts Cu's and Ag's filled d levels too high, so such a compound's gap is typically 0.6 to 1.1 eV too narrow, and can close."], "caution": "Some of these results are doubtful; see the notes after them.", "structure": {"cell": {"a": 3.869, "b": 15.095, "c": 9.983}, "sites": [["Rb", "4c", 0, 0.2635, 0.25], ["Cu", "4c", 0, 0.5325, 0.25], ["Zr", "4a", 0, 0, 0], ["Se", "8f", 0, 0.3783, 0.5502], ["S", "4c", 0, 0.9468, 0.25]], "relaxed_in": "r²SCAN", "starting_structure": "a calculated one from the Open Quantum Materials Database"}, "values": {"refractive_index_at_long_wavelengths": 2.78, "electronic_permittivity": 7.74, "refractive_index_at_589_nm": 3.25, "refractive_index_at_589_nm_by_polarisation": {"along a": 3.47, "along b": 2.64, "along c": 3.55}, "birefringence_at_long_wavelengths": 0.538, "birefringence_at_589_nm": 0.91, "abbe_number": null, "onset_of_direct_absorption_at_1_per_μm_eV": 1.23, "onset_above_band_gap_eV": 0.04, "onset_of_direct_absorption_at_10_per_μm_eV": 2.18, "direct_absorption_at_589_nm_per_μm": 8.4, "efficiency_of_an_ideal_solar_cell_0.5_μm_thick_by_direct_absorption_percent": 31.6}, "ground_state": {"method": "r²SCAN", "program": "dft", "energy_above_hull_meV_per_atom": 0, "magnetic_order": "none"}, "notes_on_the_results": {"notes": ["Every transition is moved up by 0.56 eV, which makes the least direct gap 1.19 eV, as in HSE06. That is also its band gap.", "The transition across r²SCAN's least direct gap, at Γ, is weak: its Kane energy 2|p|²/m is 0.20 eV, as a mean over polarisations (0.60 along a, 0.00 along b and 0.00 along c). The first transition at that point whose mean Kane energy is 1 eV or more lies 0.96 eV higher.", "Some polarisation reaches 1 per μm at 1.20 eV, and at 1.91 eV all of them do, a spread of 0.71 eV. By axis, it is first reached at 1.20 eV along a, 1.74 eV along b and 1.91 eV along c.", "Up to 8 eV, the mean ε₂, smoothed by 0.1 eV, has peaks of 14 at 3.1 eV and 7.5 at 6.2 eV.", "Light of 589 nm lies above the direct gap, so the index there is the real part of a complex one, which we haven't tested and which can change fast with the wavelength. The mean index rises by 0.1066 from 656 to 486 nm, for an Abbe number of 21.1, which doesn't count, since the crystal absorbs at or near those wavelengths.", "Sunlight (AM1.5G) offers 40.4 mA/cm² above the band gap of 1.19 eV, of which a film 500 nm thick on a mirror, with no reflection at its front, absorbs 38.4. With only the radiative loss of a perfect absorber with that gap, a film's efficiency would be 31.6%."]}, "run_times": {"this_property": ["HSE06 single point with band energies (12 atoms, 81 k-points, bands at 5 k-points): 24 s on 16 vCPUs (AMD EPYC).", "r²SCAN single point with independent-particle optics (12 atoms, 120 k-points, 60-point k-mesh for the optics, 142 bands, k·p interpolation between the k-points): 1.9 min on 4 vCPUs (Intel Xeon).", "r²SCAN single point with independent-particle optics (12 atoms, 120 k-points, 1 k-point for the optics, 29 empty bands): 41 s on 4 vCPUs (Intel Xeon).", "Together these used 17 vCPU-minutes."]}}